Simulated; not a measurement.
{"formula": "Ca3MgSi2O8", "space_group": "P2_1/c", "property": "spin–orbit splittings at the band edges", "method": {"name": "r²SCAN with spin–orbit coupling", "program": "dft", "known_error": "In our tests on 11 semiconductors with no atom heavier than tellurium, r²SCAN's split-off energies were typically 5% under the measured ones (in Carrier and Wei, arXiv:cond-mat/0403409), while its gaps are usually too narrow, and its spin splittings have had only one test against measurement (Sakano et al., arXiv:1205.3005)."}, "notes": ["The bands, and so the gap, were made self-consistent with spin–orbit coupling, with no atom moved.", "The crystal has an inversion, which with time reversal keeps every level twofold, so no band's spins are split.", "Coordinates of k are in the reciprocal axes of the conventional cell.", "The remaining notes are on the crystal's structure and ground state.", "The gap in r²SCAN is typically 20 to 30% too narrow, by our tests."], "structure": {"cell": {"a": 9.345, "b": 5.294, "c": 13.258, "beta": 92.33}, "sites": [["Ca", "4e", 0.0738, 0.2286, 0.4204], ["Ca", "4e", 0.2195, 0.6766, 0.2577], ["Ca", "4e", 0.424, 0.2391, 0.0979], ["Mg", "4e", 0.2539, 0.7416, 0.5048], ["Si", "4e", 0.0938, 0.2263, 0.1418], ["Si", "4e", 0.3973, 0.2281, 0.3679], ["O", "4e", 0.0588, 0.7025, 0.4235], ["O", "4e", 0.067, 0.1902, 0.7559], ["O", "4e", 0.1747, 0.0415, 0.5842], ["O", "4e", 0.1866, 0.5286, 0.6278], ["O", "4e", 0.3022, 0.086, 0.938], ["O", "4e", 0.3232, 0.5519, 0.8747], ["O", "4e", 0.402, 0.1373, 0.7592], ["O", "4e", 0.447, 0.7121, 0.0725]], "relaxed_in": "r²SCAN", "starting_structure": "a measured one from the Crystallography Open Database"}, "values": {"r²SCAN_gap_without_the_coupling_eV": 5.83, "r²SCAN_gap_with_the_coupling_eV": 5.83, "valence_top_at": "zone-boundary point k = (0.5, 0.5, −0.5)", "conduction_bottom_at": "Γ", "valence_spin_splitting_meV": 0, "valence_spin_splitting_coefficient_α_eV_Å": 0, "conduction_spin_splitting_meV": 0, "conduction_spin_splitting_coefficient_α_eV_Å": 0}, "ground_state": {"method": "r²SCAN", "program": "dft", "energy_above_hull_meV_per_atom": 17, "magnetic_order": "none"}, "notes_on_the_results": {"notes": ["Without the coupling, neither edge is a threefold level that lies clear of the other bands, so no split-off energy is given."]}, "run_times": {"this_property": ["r²SCAN+SOC single point with band energies (56 atoms, 16 k-points, with a search for the band edges over many further k-points): 58 s on 16 vCPUs (AMD EPYC)."]}}